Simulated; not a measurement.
{"formula": "Na2Ba6Ru2V2O17", "space_group": "P6_3/mmc", "property": "band gap and magnetic moments under pressure", "method": {"name": "r²SCAN, from cells of slightly less and more volume with the shape and atoms relaxed, at 0 K", "program": "dft", "known_error": "In our tests of r²SCAN on nine mostly stiff crystals without moments, the gap's dE/d ln V was on average 1.0 eV from the measured one and its dE/dP 7 meV per GPa, though a soft crystal's error per GPa can be many times that, and those tests say nothing of a magnet's slopes."}, "notes": ["The remaining notes are on the crystal's structure and ground state.", "r²SCAN can choose the wrong magnetic order, or give one to a crystal that really has none."], "caution": "Some of these results are doubtful; see the notes after them.", "values": {"gap_slope_with_pressure_meV_per_GPa": -11.8, "gap_slope_with_log_volume_eV": 0.93, "least_direct_gap_slope_with_log_volume_eV": 0.83, "log_moment_slope_with_log_volume": 0.37, "hydrostatic_bulk_modulus_GPa": 79.3}, "structure": {"cell": {"a": 5.848, "c": 29.7}, "sites": [["Na", "4e", 0, 0, 0.1244], ["Ba", "2a", 0, 0, 0], ["Ba", "2b", 0, 0, 0.25], ["Ba", "4f", "1/3", "2/3", 0.0929], ["Ba", "4f", "1/3", "2/3", 0.6793], ["Ru", "4f", "1/3", "2/3", 0.2047], ["V", "4f", "1/3", "2/3", 0.5524], ["O", "4f", "1/3", "2/3", 0.0046], ["O", "6h", 0.4874, 0.9748, 0.25], ["O", "12k", 0.1753, 0.3506, 0.5731], ["O", "12k", 0.1776, 0.3552, 0.1704]], "relaxed_in": "r²SCAN", "starting_structure": "a calculated one from the Materials Project"}, "ground_state": {"method": "r²SCAN", "program": "dft", "energy_above_hull_meV_per_atom": 0, "band_gap_eV": 1.57, "magnetic_order": "antiferromagnetic"}, "notes_on_the_results": {"notes": ["With 2% less and more volume (steps of 0.02 in ln V), and the shape and atoms relaxed, in the same magnetic order, the pressure changes by +1.66 and −1.51 GPa, which is a bulk modulus of 79.3 GPa. Each 1% of volume changes a by 0.36% and c by 0.28%.", "The r²SCAN gap changes by −19 meV when squeezed and by +18 meV when stretched, so dE/d ln V is 0.93 eV and dE/dP is −11.8 meV per GPa.", "The least direct gap changes by −17 meV when squeezed and by +16 meV when stretched, so its dE/d ln V is 0.83 eV and its dE/dP is −10.5 meV per GPa.", "The integral of the spin density's size, which is 0.20 μB per atom, changes by −0.81% when squeezed and by +0.67% when stretched, so d ln m/d ln V is 0.37.", "A slope of under 1 eV in the volume is within the method's error, so even its sign is unsure.", "The remaining notes are on the crystal's structure and ground state.", "Without a U, the gap in r²SCAN of a compound with moments on an open d shell can be several times too narrow.", "The ground state leaves out spin–orbit coupling, which is strong on Ru, and can change or remove the moments, and with them the order and any gap."]}, "run_times": {"this_property": ["r²SCAN relaxation in a fixed cell, 6 runs (116 atoms, 24 k-points, spin-polarised): from 3.2 min (4 steps) to 14 min (6 steps) on 16 vCPUs, summing to 42 min.", "r²SCAN single point with band energies, 3 runs (116 atoms, 24 k-points, bands at 35 k-points, spin-polarised): 2.9 to 6.3 min each on 16 vCPUs, summing to 13 min.", "Together these used 15 vCPU-hours."]}}